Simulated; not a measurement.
{"formula": "Ca2FeGaO5", "space_group": "Pnma", "property": "electronic permittivity and Born charges", "method": {"name": "HSE06 perturbation theory, with the ions held, on the structure from r²SCAN+U (U = 2.5 eV on Fe), in its magnetic order", "program": "dft", "known_error": "In our tests of HSE06 on 15 magnetic insulators, beside four in which it gave no value or didn't finish, the electronic permittivity was typically 6% from the measured one, and no crystal's mean error was much over 10%, except in two compounds of Eu, whose values were 20 and 51% too high."}, "notes": ["The indices and the reflectance, at normal incidence, hold well below the gap and above the vibrations, and the polarisability is by Clausius and Mossotti's relation. A single permittivity is a mean over directions, and the single index and the reflectance follow from the mean electronic permittivity. The principal indices are listed lowest first, and the birefringence is their spread.", "Tensors have x along a and y in the plane of a and b, and a Born tensor is that of the atom at its site's listed position, with a row for each direction of the field. An element's sites are numbered in the structure's order.", "The structure's stability wasn't tested in HSE06.", "The remaining notes are on the crystal's structure and ground state.", "In our tests on oxides, the gap in r²SCAN with a U missed measured ones by 0.5 eV on average, and was about as often too wide as too narrow.", "r²SCAN+U can choose the wrong magnetic order, or give one to a crystal that really has none."], "values": {"electronic_permittivity": 3.92, "refractive_index": 1.98, "principal_refractive_indices": [1.927, 1.998, 2.01], "birefringence": 0.083, "reflectance_below_the_gap": 0.108, "electronic_polarisability_Å3_per_formula_unit": 13.0, "electronic_permittivity_tensor": [[3.99, 0, 0], [0, 3.71, 0], [0, 0, 4.04]], "born_charges_e": [{"site": "Ca", "mean": 2.37, "tensor": [[2.38, -0.09, -0.11], [-0.06, 2.24, -0.05], [-0.02, 0.05, 2.49]]}, {"site": "Fe", "mean": 4.02, "tensor": [[4.26, -0.04, 0.07], [-0.15, 3.29, 0.24], [-0.08, -0.38, 4.52]]}, {"site": "Ga", "mean": 2.81, "tensor": [[2.69, 0, 0.18], [0, 3.25, 0], [-0.11, 0, 2.47]]}, {"site": "O1", "mean": -2.13, "tensor": [[-2.39, 0, 0.42], [0, -2.04, 0], [0.39, 0, -1.95]]}, {"site": "O2", "mean": -2.19, "tensor": [[-1.77, 0.12, -0.02], [0.12, -2.84, -0.27], [0.04, -0.29, -1.95]]}, {"site": "O3", "mean": -2.54, "tensor": [[-2.9, 0, -0.9], [0.01, -1.65, 0.05], [-0.82, 0.02, -3.06]]}]}, "structure": {"cell": {"a": 5.41, "b": 14.592, "c": 5.62}, "sites": [["Ca", "8d", 0.0225, 0.1087, 0.4745], ["Fe", "4a", 0, 0, 0], ["Ga", "4c", 0.0472, 0.25, 0.932], ["O", "4c", 0.3923, 0.25, 0.8697], ["O", "8d", 0.0331, 0.6427, 0.9227], ["O", "8d", 0.2338, 0.5166, 0.2667]], "relaxed_in": "r²SCAN+U (U = 2.5 eV on Fe)", "starting_structure": "a calculated one from the Materials Project"}, "ground_state": {"method": "r²SCAN+U", "program": "dft", "energy_above_hull_meV_per_atom": 0, "magnetic_order": "antiferromagnetic"}, "run_times": {"this_property": ["HSE06 single point (36 atoms, 12 k-points, spin-polarised): 72 s on 16 vCPUs (AMD EPYC).", "HSE06 DFPT permittivity and Born charges with their ground state (36 atoms, 12 k-points, spin-polarised): 24 min on 32 vCPUs (AMD EPYC).", "Together these used 13 vCPU-hours."]}}